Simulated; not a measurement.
{"formula": "C16H13NO2", "space_group": "P-1", "property": "relaxed structure and formation energy", "method": {"name": "r²SCAN+rVV10", "program": "dft", "known_error": "On molecular and organic crystals with hydrogen in our tests, none with a Hubbard U, it put 14 formation energies 0.1 eV per atom below their measured enthalpies, and made volumes 5% too small, on average. Its competing phases and elements may have used any of our builds. Put on one zero, their energies agreed within 0.13 meV per atom in nine of ten, but about one magnetic run in fifty ended in another state."}, "notes": ["The hull is built from a list of measured and predicted phases of these elements, in the same method. Most of those were relaxed by a learned potential and then loosely by DFT, which in a few left the potential's cell as it was.", "The formation energy leaves out zero-point energy, which matters with so much hydrogen.", "The cohesive energy is relative to free atoms, and not to free molecules.", "An organic compound can lie far above the hull and still keep, since its bonds change only over high barriers.", "The groups are judged by their atoms' distances, and leave out bonds to metals.", "A label such as C1 counts that element's sites, in the structure's order.", "The formation energy is relative to graphite, H₂ molecules, O₂ molecules and N₂ molecules.", "Our list of phases has no other structure of this formula, so none was compared.", "In a crystal of molecules, the gap in r²SCAN+rVV10 was typically 35 to 45% narrower than by G₀W₀ in our tests."], "values": {"formation_energy_eV_per_atom": -0.08, "energy_above_hull_meV_per_atom": 228, "cohesive_energy_eV_per_atom": 5.21, "band_gap_eV": 2.53, "gap_is_direct": false, "least_direct_gap_eV": 2.6, "density_g_per_cm3": 1.45, "volume_Å3_per_atom": 8.98, "magnetic_order": "none", "covalent_groups_of_non_metals_per_formula_unit": {"C16H13NO2": 1}, "dimensions_of_bonding": 0, "is_polar": false, "nearest_neighbours_Å": {"C–H": 1.08, "C–N": 1.29, "C–O": 1.36, "C–C": 1.37}, "neighbours": {"C1, C10, C11, C13, C14, C15 and C16": "1 H at 1.08 to 1.09 Å and 2 C at 1.37 to 1.41 Å (C–C–C 117 to 121°)", "C2": "2 H at 1.09 and 1.10 Å (107° apart) and 2 C at 1.50 and 1.52 Å (C–C–C 108°)", "C3, C6 and C12": "3 C at 1.40 to 1.50 Å", "C4": "2 H at 1.09 and 1.10 Å (107° apart), 1 N at 1.46 Å and 1 C at 1.52 Å (N–C–C 112°)", "C5 and C9": "1 O at 1.36 to 1.37 Å and 2 C at 1.37 to 1.39 Å", "C7": "2 H at 1.09 and 1.10 Å (111° apart) and 2 O at 1.43 and 1.44 Å (O–C–O 107°)", "C8": "1 N at 1.29 Å and 2 C at 1.48 and 1.49 Å", "H1, H2, H3, H4, H5, H6, H7, H8, H9, H10, H11, H12 and H13": "1 C at 1.08 to 1.10 Å", "O1 and O2": "2 C at 1.36 to 1.44 Å (106° apart)", "N": "2 C at 1.29 and 1.46 Å (118° apart)"}, "lowest_mixture_of_other_formulas": [{"formula": "C", "share_of_atoms": 0.453}, {"formula": "CH4", "space_group": "I-43m", "share_of_atoms": 0.234, "formation_energy_eV_per_atom": -0.258, "structure_is_from": "the Materials Project"}, {"formula": "NH3·H2O", "space_group": "Pbca", "share_of_atoms": 0.219, "formation_energy_eV_per_atom": -0.675}, {"formula": "H2O", "space_group": "R-3", "share_of_atoms": 0.094, "formation_energy_eV_per_atom": -1.067, "structure_is_from": "the Materials Project"}], "energy_above_that_mixture_meV_per_atom": 228}, "measured": ["Measured at an unlisted temperature: a = 8.500 Å, b = 8.530 Å, c = 10.143 Å, α = 109.07°, β = 109.44° and γ = 99.70° (Li and Liang, Acta Crystallographica E, 2008; COD 2220212). The relaxed volume is 7.8% smaller. In the measured cell, the relaxed fractional coordinates put every atom but H within 0.19 Å of its measured place, and every H within 0.35 Å. A measured place of H is often rough, above all where it was found with X-rays, which hardly see H and put it too near the atom that it is bonded to.", "Measured: volume 8.84 Å³/atom (150 K, diffraction)."], "structure": {"cell": {"a": 8.116, "b": 8.141, "c": 10.026, "alpha": 107.81, "beta": 107.96, "gamma": 99.56}, "sites": [["C", "2i", -0.0007, 0.2184, 0.0066], ["C", "2i", 0.0516, 0.8292, 0.7692], ["C", "2i", 0.0399, 0.2779, 0.1626], ["C", "2i", 0.0921, 0.1766, 0.3728], ["C", "2i", 0.1018, 0.3207, 0.9578], ["C", "2i", 0.1748, 0.439, 0.2637], ["C", "2i", 0.2374, 0.4254, 0.8251], ["C", "2i", 0.2219, 0.4815, 0.4272], ["C", "2i", 0.2356, 0.4801, 0.0572], ["C", "2i", 0.2738, 0.5446, 0.21], ["C", "2i", 0.2835, 0.8195, 0.5115], ["C", "2i", 0.3183, 0.6682, 0.5397], ["C", "2i", 0.3671, 0.9906, 0.6251], ["C", "2i", 0.4403, 0.693, 0.6825], ["C", "2i", 0.4761, 0.1366, 0.2046], ["C", "2i", 0.4869, 0.0135, 0.7674], ["H", "2i", 0.0319, 0.1028, 0.4288], ["H", "2i", 0.1061, 0.9048, 0.0718], ["H", "2i", 0.1226, 0.9674, 0.8492], ["H", "2i", 0.1525, 0.7701, 0.7373], ["H", "2i", 0.1918, 0.1116, 0.3433], ["H", "2i", 0.1863, 0.4874, 0.745], ["H", "2i", 0.1869, 0.8031, 0.4024], ["H", "2i", 0.3411, 0.3639, 0.8024], ["H", "2i", 0.3365, 0.1063, 0.6019], ["H", "2i", 0.3788, 0.6683, 0.2873], ["H", "2i", 0.3829, 0.1211, 0.0942], ["H", "2i", 0.4492, 0.8536, 0.1434], ["H", "2i", 0.4675, 0.5756, 0.7032], ["O", "2i", 0.0907, 0.2884, 0.8137], ["O", "2i", 0.3116, 0.5556, 0.9776], ["N", "2i", 0.1884, 0.3603, 0.4809]], "relaxed_in": "r²SCAN+rVV10", "before_relaxation": {"source": "a measured one from the Crystallography Open Database", "space_group": "P-1", "cell": {"a": 8.5, "b": 8.53, "c": 10.143, "alpha": 109.07, "beta": 109.44, "gamma": 99.7}, "sites": [["C", "2i", 0.0045, 0.2248, 0.0129], ["C", "2i", 0.0385, 0.8139, 0.7632], ["C", "2i", 0.0492, 0.2863, 0.17], ["C", "2i", 0.0987, 0.2003, 0.3832], ["C", "2i", 0.1006, 0.3205, 0.9653], ["C", "2i", 0.1831, 0.4415, 0.2728], ["C", "2i", 0.2272, 0.4146, 0.8336], ["C", "2i", 0.2295, 0.4927, 0.4386], ["C", "2i", 0.2341, 0.4734, 0.0664], ["C", "2i", 0.278, 0.5382, 0.2198], ["C", "2i", 0.2893, 0.8175, 0.5202], ["C", "2i", 0.3244, 0.677, 0.5509], ["C", "2i", 0.3719, 0.9851, 0.6305], ["C", "2i", 0.4447, 0.7111, 0.6969], ["C", "2i", 0.4741, 0.1204, 0.1932], ["C", "2i", 0.4903, 0.0172, 0.7753], ["H", "2i", 0.0427, 0.14, 0.4298], ["H", "2i", 0.0871, 0.8771, 0.0566], ["H", "2i", 0.0943, 0.9354, 0.8351], ["H", "2i", 0.1279, 0.7664, 0.7424], ["H", "2i", 0.1813, 0.143, 0.3594], ["H", "2i", 0.1841, 0.4682, 0.7637], ["H", "2i", 0.2086, 0.7978, 0.4235], ["H", "2i", 0.3118, 0.3621, 0.8082], ["H", "2i", 0.3479, 0.0779, 0.6076], ["H", "2i", 0.3674, 0.6425, 0.287], ["H", "2i", 0.3938, 0.0996, 0.0961], ["H", "2i", 0.455, 0.8692, 0.1496], ["H", "2i", 0.4704, 0.6192, 0.7205], ["O", "2i", 0.0849, 0.2843, 0.8188], ["O", "2i", 0.308, 0.5426, 0.9874], ["N", "2i", 0.1946, 0.3818, 0.4931]]}}, "notes_on_the_results": {"notes": ["DFT reaches this structure both by itself and after a learned potential has taken the relaxation's first steps. No distortion of lower symmetry was looked for, except any that an order of spins or orbitals brings, so the crystal may be unstable against one.", "Its volume ends 8% smaller than in the measured structure from which it began. The calculation leaves out thermal and zero-point expansion.", "The strongest bonds, judged by their lengths, form separate C₁₆H₁₃O₂N groups, and the shortest contact between those is H–O at 2.32 Å. Between atoms other than H it is C–N at 3.21 Å.", "No moments survive from a start with parallel spins.", "The band gap is indirect, from the zone-boundary point k = (0.5, 0.5, −0.5) to the zone-boundary point k = (0, 0.5, 0). The least direct gap lies at the zone-boundary point k = (0, 0.5, 0). Here k is in the reciprocal axes of the conventional cell."]}, "run_times": {"relaxation_and_ground_state": ["The learned potential PET-MAD, first guess at the structure, which DFT may not use (64 atoms): 24 s on 4 vCPUs (Intel Xeon).", "r²SCAN+rVV10 single point, 2 runs (64 atoms, spin-polarised): 17 s (18 k-points) and 20 s (3×3×3 k-mesh) on 16 vCPUs (Intel Xeon).", "r²SCAN+rVV10 relaxation, 4 runs (64 atoms): from 18 s (3×3×3 k-mesh, 2 steps) to 68 s (18 k-points, 16 steps) on 16 vCPUs (Intel Xeon), summing to 2.5 min.", "r²SCAN+rVV10 single point with band energies, 3 runs (64 atoms, 3×3×3 k-mesh): from 22 s (bands at 15 k-points) to 61 s (bands at 96 k-points) on 16 vCPUs (Intel Xeon), summing to 2.0 min.", "Together these used 85 vCPU-minutes."]}}